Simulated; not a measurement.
{"formula": "FeCo2", "space_group": "P-3m1", "property": "magnetocrystalline anisotropy and orbital moments", "method": {"name": "r²SCAN with spin–orbit coupling, in the projected form, by second variation, summed by tetrahedra", "program": "dft", "known_error": "On 20 ferromagnetic metals in our tests, given their measured structures and orders, it had the measured easy direction for 16 and the anisotropy constant within a factor of two for 10, but another order can reverse its sign. r²SCAN has no unique form for spins that can tilt. On 60 random magnets with small cells, in the DFT code but with smearing, older PAW data and coarser k-meshes, the spin–orbit part in its multicollinear form, which we trust less, differed from the projected form's by a median of 21%, and had the other sign for 6. In the projected form, second variation came within 10% of self-consistent runs for 56 of the 58 of those that had both."}, "notes": ["The anisotropy is for 0 K, and includes the dipolar energy. We haven't tested the orbital moments against measurements.", "An element's sites are numbered as they come in the structure.", "The remaining notes are on the crystal's structure and ground state.", "r²SCAN puts the magnetic metals Cr, Fe and Co too low in energy beside many of their compounds, so one that has been made can seem unstable, most of all where that element is among its competing phases.", "r²SCAN can give a metal moments that are too large, or that the real one lacks, and can choose the wrong order."], "caution": "The crystal's structure or ground state is in some doubt; see the notes after the results.", "values": {"anisotropy_constant_MJ_per_m3": -0.12, "anisotropy_energy_meV_per_magnetic_atom": -0.0081, "easy_plane_at_right_angles_to": "c", "direction_is_clear_of_the_k_point_error": true, "field_that_turns_it_out_of_the_plane_T": 0.13, "spin_magnetisation_T": 2.3, "orbital_moments_μB": {"spins along c": {"Fe": 0.054, "Co1": 0.064, "Co2": 0.1, "Co3": 0.063}, "spins along a": {"Fe": 0.053, "Co1": 0.064, "Co2": 0.098, "Co3": 0.067}}}, "structure": {"cell": {"a": 3.992, "c": 4.891}, "sites": [["Fe", "2d", "1/3", "2/3", 0.1689], ["Co", "1a", 0, 0, 0], ["Co", "1b", 0, 0, 0.5], ["Co", "2d", "1/3", "2/3", 0.6682]], "relaxed_in": "r²SCAN", "starting_structure": "a calculated one from the Alexandria database"}, "ground_state": {"method": "r²SCAN", "program": "dft", "energy_above_hull_meV_per_atom": 22, "magnetic_order": "ferromagnetic"}, "notes_on_the_results": {"notes": ["Spin–orbit coupling is added to the collinear state by second variation. In r²SCAN the spin moments within atomic spheres are Fe 3.00, Co1 1.98, Co2 2.08, Co3 1.99 μB. The magnetic atoms are taken to be those of Fe, Co1, Co2 and Co3.", "The spins lie in the plane at right angles to c. Along c they cost 0.0081 meV per magnetic atom more, so K = −0.116 MJ/m³, to within about 0.036 from the k-points and how they are summed.", "In meV per magnetic atom, the energy along a less that along c is made of −0.0084 from spin–orbit coupling in second variation with smearing, +0.0004 from removing the smearing and −0.0001 from the dipolar fields between the atoms (without a sample's shape). Half the change in each element's spin–orbit energy is Fe +0.0043, Co −0.0127. That splits what two elements cause together equally between them, and would add up to the first part if second order were exact.", "Orbital moments are means over a site's atoms, projected on orthogonalised (Löwdin) atomic orbitals, in second variation, and positive where parallel to the atom's spin.", "As a magnet it has no easy axis, and so no magnetic hardness.", "The dipolar part is summed over the spin density of the run without spin–orbit coupling. It leaves out each atom's field on itself, taking an atom to be all the points that lie nearest to it.", "In its projected form, r²SCAN sees the spin density only along the direction that is being tested, so a tilt of the spins away from that direction has no exchange field.", "The finest k-mesh has 6,400 points. The directions' energies are summed on it by tetrahedra, which have no smearing but converge more slowly with the k-mesh. The density, the spin and orbital moments and the elements' shares have a Gaussian smearing of 0.1 eV. The PAW data and the cutoff, of 561 eV, are the defaults of the DFT code.", "The remaining notes are on the crystal's structure and ground state.", "Another structure of this formula, one from Alexandria in space group P4/mmm, lies 10 meV per atom below the crystal."]}, "run_times": {"this_property": ["r²SCAN single point (6 atoms, 800 k-points, spin-polarised): 19 s on 4 vCPUs (Intel Xeon).", "NumPy and SciPy, dipolar sum over the spin density: 3 s on 4 vCPUs (Intel Xeon).", "r²SCAN single point with force-theorem magnetic anisotropy, continued from the converged state (6 atoms, 800 k-points, 6,400-point k-mesh for the non-self-consistent bands, spin-polarised): 2.7 min on 4 vCPUs (Intel Xeon).", "Together these used 12 vCPU-minutes."]}}